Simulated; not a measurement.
{"formula": "RbPbCl3", "space_group": "Pm-3m", "property": "quasiparticle band gap", "method": {"name": "G₀W₀ from r²SCAN, without phonons or spin–orbit coupling, but for the values that name the coupling", "program": "dft", "known_error": "In our one test on a halide perovskite, CsGeI₃, G₀W₀ from r²SCAN with spin–orbit coupling was a few tenths of an eV narrower than the measured gap."}, "notes": ["For the gap with spin–orbit coupling, each band edge is moved as the coupling moves it in r²SCAN.", "Excitons absorb light below this gap: in our calculations on halides by 0.1 eV in a network with a narrow gap, as in PbI₂, and by 0.5 to 2.3 eV where the gap is wide or the complexes are separate, as in NaCl, LiF and Cs₂TiBr₆.", "The DFT code gives the quasiparticle levels, and our own scripts extrapolate them in plane waves and k-points and interpolate them onto a denser mesh of k-points."], "caution": "The crystal's structure or ground state is in some doubt; see the notes after the results.", "values": {"band_gap_eV": 3.85, "gap_type": "direct", "valence_top_at": "R", "conduction_bottom_at": "R", "least_direct_gap_eV": 3.85, "numerical_error_eV": 0.08, "quasiparticle_weight_at_valence_top": 0.8, "quasiparticle_weight_at_conduction_bottom": 0.82, "gap_between_the_same_states_in_r²SCAN_eV": 2.35, "gap_between_the_same_states_with_bare_exchange_eV": 7.4, "band_gap_with_spin_orbit_eV": 2.55, "least_direct_gap_with_spin_orbit_eV": 2.55}, "structure": {"cell": {"a": 5.612}, "sites": [["Rb", "1a", 0, 0, 0], ["Pb", "1b", 0.5, 0.5, 0.5], ["Cl", "3c", 0, 0.5, 0.5]], "relaxed_in": "r²SCAN+rVV10", "starting_structure": "a calculated one from the Materials Cloud three-dimensional crystals database, as copied in the data set Massive Atomic Diversity"}, "ground_state": {"method": "r²SCAN+rVV10", "program": "dft", "energy_above_hull_meV_per_atom": 91, "band_gap_eV": 2.32, "band_gap_with_spin_orbit_eV": 1.02, "magnetic_order": "none"}, "notes_on_the_results": {"notes": ["G₀W₀ starts from r²SCAN without rVV10, whose gap on this structure is 2.35 eV.", "On 128 k-points, with the screening and the empty bands cut off at 100 eV, G₀W₀'s gap is an unconverged 3.45 eV. Extrapolating the mesh, from 54 and 128 points, changes that by 0.00 eV. Extrapolating the basis, by runs with harder PAW files and cutoffs of up to 260 eV on a coarser mesh, and by a remainder that is fitted to higher cutoffs in small cells, changes it by +0.39 eV. The numerical error is about ±0.08 eV, mostly from the basis.", "A halide perovskite's tilts and vibrations, which this static cubic cell lacks, widen its real gap by about 0.5 to 0.8 eV.", "The remaining notes are on the crystal's structure and ground state.", "Another structure of this formula, one built by analogy with a form of RbPbI₃, in space group Pnma, lies 72 meV per atom below the crystal."]}, "run_times": {"this_property": ["G₀W₀@r²SCAN quasiparticle energies with their ground state, 7 runs (5 atoms): from 5 s (2 k-points, 423 bands, 100 eV screening cutoff) to 22 s (54 k-points, 423 bands, 100 eV screening cutoff) on 4 vCPUs, summing to 85 s.", "G₀W₀@r²SCAN quasiparticle energies with their ground state (5 atoms, 128 k-points, 423 bands, 100 eV screening cutoff): 22 s on 16 vCPUs (Intel Xeon).", "r²SCAN+rVV10 single point with band energies (5 atoms, 54 k-points, bands at 16 k-points): 6 s on 4 vCPUs (Intel Xeon).", "r²SCAN single point, 2 runs (5 atoms): 7 s (54 k-points) and 8 s (256 k-points) on 4 vCPUs (AMD EPYC).", "r²SCAN single point with band energies, 2 runs (5 atoms, 54 k-points): 7 s (bands at 11 k-points) and 9 s (bands at 36 k-points) on 4 vCPUs (AMD EPYC).", "r²SCAN+SOC single point with band energies (5 atoms, 54 k-points, with a search for the band edges over many further k-points): 5 s on 16 vCPUs (Intel Xeon).", "Together these used 15 vCPU-minutes."]}}